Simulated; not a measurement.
{"formula": "GdRuGe", "space_group": "Pnma", "property": "relaxed structure and formation energy", "method": {"name": "r²SCAN", "program": "dft", "known_error": "On alloys and other crystals with few anions or none in our tests, it missed measured formation enthalpies by 0.05 eV per atom and volumes by 1.5% on average. Its competing phases and elements may have used one too. Put on one zero, their energies agreed within 0.13 meV per atom in nine of ten, but about one magnetic run in fifty ended in another state."}, "notes": ["A learned potential took the relaxation's first steps, and DFT finished it. No distortion of lower symmetry was looked for, except any that an order of spins or orbitals brings, so the crystal may be unstable against one.", "The hull is built from a list of measured and predicted phases of these elements, in the same method. Most of those were relaxed by a learned potential and then loosely by DFT, which in a few left the potential's cell as it was.", "In our tests the cohesive energies of 22 transition metals missed by 0.4 eV per atom on average, and a compound carries its elements' errors in proportion.", "The states at the Fermi level are averaged over about 0.1 eV.", "The formation energy is relative to ferromagnetic hcp Gd, hcp Ru and diamond Ge.", "A real form can lie above another if it is made at high pressure or temperature. DFT can also misrank two forms, as r²SCAN puts rutile above anatase, and hcp Co above bcc.", "r²SCAN can choose the wrong magnetic order in a metal."], "values": {"formation_energy_eV_per_atom": -0.711, "energy_above_hull_meV_per_atom": 18, "cohesive_energy_eV_per_atom": 5.44, "band_gap_eV": 0.0, "states_at_fermi_level_per_eV_per_atom": 0.6, "unenhanced_sommerfeld_coefficient_mJ_per_K2_per_mol_of_atoms": 1.41, "density_g_per_cm3": 9.67, "volume_Å3_per_atom": 18.94, "magnetic_order": "ferromagnetic", "kind_of_order_is_decided_in_this_method": true, "net_moment_μB_per_formula_unit": 7.31, "dimensions_of_bonding": 3, "is_polar": false, "nearest_neighbours_Å": {"Ru–Ge": 2.51, "Gd–Ru": 2.95}, "neighbours": {"Gd": "6 Ru (4 at 2.95 to 2.99 and 2 at 3.56 Å), 6 Ge at 3.06 to 3.25 Å and 4 Gd (2 at 3.52 and 2 at 3.67 Å)", "Ru": "4 Ge (1 at 2.51, 2 at 2.57 and 1 at 2.58 Å), 6 Gd (4 at 2.95 to 2.99 and 2 at 3.56 Å) and 2 Ru at 3.23 Å", "Ge": "4 Ru (1 at 2.51, 2 at 2.57 and 1 at 2.58 Å) and 6 Gd at 3.06 to 3.25 Å"}, "shortest_distances_of_other_pairs_Å": {"Ge–Ge": 3.91}, "lowest_mixture_of_other_formulas": [{"formula": "Gd3Ru2Ge2", "space_group": "Pbcm", "share_of_atoms": 0.583, "formation_energy_eV_per_atom": -0.699, "structure_is_by_analogy": true}, {"formula": "GdRu2Ge2", "space_group": "I4/mmm", "share_of_atoms": 0.417, "formation_energy_eV_per_atom": -0.689, "structure_is_by_analogy": true}], "energy_above_that_mixture_meV_per_atom": -16}, "structure": {"cell": {"a": 7.124, "b": 4.458, "c": 7.155}, "sites": [["Gd", "4c", 0.02, 0.25, 0.1893], ["Ru", "4c", 0.3488, 0.25, 0.9355], ["Ge", "4c", 0.198, 0.25, 0.6072]], "relaxed_in": "r²SCAN", "before_relaxation": {"source": "a calculated one from the Materials Project", "space_group": "Pnma", "cell": {"a": 7.131, "b": 4.457, "c": 7.157}, "sites": [["Gd", "4c", 0.0203, 0.25, 0.1891], ["Ru", "4c", 0.3488, 0.25, 0.9354], ["Ge", "4c", 0.1978, 0.25, 0.6074]]}}, "measured": ["The measured magnetic order of its Gd atoms is ferromagnetic, at 5 K, by magnetisation measurements, on an arc-melted sample (Schappacher et al., Solid State Communications, 2008).", "The measured Curie temperature of its Gd atoms is about 70 K, on an arc-melted sample (Schappacher et al., Solid State Communications, 2008).", "A real order can be non-collinear, or repeat over a longer distance than any of the few arrangements that are calculated."], "notes_on_the_results": {"notes": ["The crystal lies 18 meV per atom above another structure of this formula, one built by analogy with a form of SmRuGe, in space group P4/nmm. That structure has a formation energy of −0.729 eV per atom and 20.2 Å³ per atom, and is listed with 6 atoms in its primitive cell. On its own mesh of k-points, that structure's gap is zero in r²SCAN.", "The relaxed crystal is itself among the listed phases, one from the Materials Project, and the Materials Project or the COD lists a sample in its space group."]}, "run_times": {"relaxation_and_ground_state": ["r²SCAN single point (12 atoms, 48 k-points, spin-polarised): 21 s on 4 vCPUs (AMD EPYC).", "r²SCAN single point, 18 runs (spin-polarised): from 14 s (12 atoms, 192 k-points, light settings) to 2.1 min (48 atoms, 64 k-points, light settings) on 16 vCPUs (AMD EPYC), summing to 12 min.", "r²SCAN relaxation, 3 runs (spin-polarised): from 25 s (12 atoms, 160 k-points, 6 steps) to 2.4 min (24 atoms, 192 k-points, 5 steps) on 16 vCPUs (AMD EPYC), summing to 4.2 min.", "r²SCAN single point with band energies (12 atoms, 384 k-points, bands at 190 k-points, spin-polarised): 54 s on 16 vCPUs (AMD EPYC).", "Together these used 4.5 vCPU-hours."]}}